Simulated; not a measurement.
{"property": "core-level binding energies and their shifts (XPS)", "surface": "bare NiSi(010), in the setting Pnma, whose b is the shortest axis", "species": "C2H2 (acetylene), adsorbed whole. 2 of its C are each bonded to 1 Si of the surface.", "structure_from": "r²SCAN+rVV10 in our DFT code relaxed it, after a search with a learned potential. It's the lowest structure found in which the adsorbate stays whole, and its reactions, which may lead lower, weren't searched for. In that functional it lies at -3.09 eV from the clean slab and the free adsorbate.", "series": ["Core levels after adsorption of C2H2 on bare silicides and aluminides, changing the compound"], "slab": "The slab was cut from the bulk crystal, with 5 atomic layers. The lowest 2 are held at the bulk's places. Here its cell has 40 Ni, 40 Si, 2 C and 2 H in all, on 1.13 nm², which makes 0.89 of the added species per nm². This five-layer slab takes a (1×2) distortion of up to 0.5 Å, which is calculated and not a measured one, and an adsorbate can change it. The clean face is metastable, as a rearranged form of a slab of 80 atoms lies about 0.1 eV lower in r²SCAN+rVV10.", "definition": "A binding energy is the energy that takes one electron out of that atom's core shell, with the other electrons relaxed and the nuclei held, as in the main line of an X-ray photoelectron spectrum (XPS). It counts from the Fermi level. For a shift from a gas, the clean face's work function is added. A shift is this line less the other, so that a positive one is a higher binding energy. Its initial-state part is the change in the depth of the shell's Kohn–Sham level without a hole, and its final-state part is the rest, which is negative where the hole is better screened. Satellites, multiplets and vibrations are left out.", "method": "Plane-wave PAW DFT in VASP 6.6.1, in r²SCAN, RPBE and PBEsol, all on that one structure, with a cutoff of 450 eV, real-space projectors, Gaussian smearing of 0.15 eV, a shifted 3×3 mesh, and the Coulomb kernel cut off across the vacuum. The PAW files are Ni, Si_GW, C and H. Each energy is the difference of two self-consistent total energies, with and without the hole (ΔSCF). The hole is spherical and has no spin, and the rest of the core is frozen. The runs have no spin. The electron goes to the Fermi level. Our own classical correction, for a charge and its mirror image with the calculated dipole, takes out the repulsion of the hole's periodic images. Charges are Bader's, from critic2, and count the hole's own. They're only a rough guide to a shift, since a hole makes its atom's basin swell, and the border between two atoms of one element moves easily. So a species' gain of Bader electrons overstates what the hole draws from the slab, most of all where its atom is bonded to the surface. A bond here is a distance within about 0.4 Å of the sum of two covalent radii.", "scale": "The calculation gives only differences, so each functional is made to match one measured line of each element, which no shift depends on: C 1s at 290.84 eV in CH4 gas (as given by Wang and Chong, 2025); Si 2p3/2 at 107.1 eV in SiH4 gas (our estimate from the 107.3 eV that Ozaki et al., 2016 give for Si 2p, which we take for the doublet's centre); Ni 2p3/2 at 852.8 eV from the Fermi level in NiAl (as given by Hsu et al., 1988).", "known_errors": "Our lab check was on faces of metals, clean and with atoms or small molecules. r²SCAN missed 19 measured shifts of the substrate's own top atoms by 0.07 eV on average, or 20% of their mean size (RPBE by 0.06 eV and PBEsol by 0.06 eV), and by 0.1 at most, and had the right sign in 15 of the 15 of 0.2 eV or more. It missed 34 binding energies by 0.20 eV on average, or 0.05% (RPBE by 0.26 eV and PBEsol by 0.27 eV), and by 0.7 at most. In a change of those from one species or surface to another it missed by 0.29 eV, or 23% of the changes' mean size. That met our own marks. It had no case like this one, with such a species on this sort of substrate, so these values' errors may be larger. The scale of Ni is set in a metallic crystal, and carries over to other materials less well. On such scales r²SCAN's binding energies of gases were off from measurements by -0.1 to +0.1 eV for Sn, -1.2 to -0.3 eV for Ti, -1.1 to -0.3 eV for Cr, +0.3 to +0.4 eV for Fe and +0.2 to +0.9 eV for Co (at most 0.3%), and no other element was tested. A distance between such a line and another element's has that error too, and shifts between like compounds should be surer. On the molecules by which we chose the PAW files, r²SCAN's shifts differed on average from those of all-electron PySCF, whose whole core relaxes, by 0.05 eV for C (1%; 10 molecules; 0.03 eV in the final-state part alone), 0.18 eV for Si (7%; 6 molecules; 0.11 eV in the final-state part alone) and 0.08 eV for Ni (8%; 3 molecules; 0.23 eV in the final-state part alone). In tests on Al, Cu or Ru, a line moved by 0.02 eV on average and 0.07 at most with the holes twice as far apart, at the same coverage (6 holes, in PBEsol); by 0.01 eV on average and 0.02 at most with a finer k-mesh (6 holes, in PBEsol); by 0.04 eV on average and 0.14 at most with a cutoff of 600 eV and exact projectors (6 holes, in r²SCAN). At the top of a tall species the holes' distance moved one by 0.11 eV. No thicker slab of a metal was tested. No shift of a surface species from a free molecule was checked against measurements, and such a one also has the error of the face's vacuum level. The lines are for this coverage, and include the field of the species in the other cells. In three PBEsol tests outside metals, a quarter of the coverage moved a line by 0.14 to 0.37 eV, or 14 to 27% of the species' change to the vacuum level. A line also depends on its structure: bonds 0.02 Å shorter moved one molecule's Hf 4f by 0.22 eV.", "substrate": {"about": "Its own lines are of a hole in a supercell of 96 atoms of the bulk crystal, at the slab's calculated lattice. The scales' crystals have lattices of their own, so even a pure metal's line can differ a little from the one that sets its scale.", "binding_energy_eV": {"Ni 2p3/2": {"r²SCAN": 853.74, "RPBE": 853.68, "PBEsol": 853.66}, "Si 2p3/2": {"r²SCAN": 99.57, "RPBE": 99.68, "PBEsol": 99.77}}, "clean_face's_work_function_eV": {"r²SCAN": 4.72, "RPBE": 4.54, "PBEsol": 4.73}, "work_function_with_the_species_in_r²SCAN_eV": 4.55}, "lines": [{"line": "C 1s", "atom": "C1", "which_is": "C in C2H2, bonded to H and C, and to Si of the surface", "atoms_like_it_with_itself": 2, "bond_lengths_ang": {"H": [1.09], "C": [1.35], "surface Si": [1.88]}, "height_over_the_clean_face's_outermost_heavy_atom_ang": 1.7, "binding_energy_eV": {"r²SCAN": 283.2, "RPBE": 283.21, "PBEsol": 283.35}, "shifts": [{"from": "free C2H2's C bonded to H and C", "eV": {"r²SCAN": -3.44, "RPBE": -3.55, "PBEsol": -3.39}, "initial-state_part_in_r²SCAN_eV": 0.53, "final-state_part_in_r²SCAN_eV": -3.97}], "in_r²SCAN": {"bader_charge_without_and_with_the_hole_e": [-0.71, -1.49], "species'_gain_of_bader_electrons_with_the_hole": 0.73, "correction_for_the_hole's_images_already_included_eV": -0.01}}, {"line": "Si 2p3/2", "atom": "Si2", "which_is": "surface Si bonded to 4 Ni and Si, and to C of the species", "atoms_like_it_with_itself": 2, "bond_lengths_ang": {"Ni": [2.3, 2.41, 2.42, 2.46], "Si": [2.48], "species C": [1.89]}, "height_over_the_clean_face's_outermost_heavy_atom_ang": 0.2, "binding_energy_eV": {"r²SCAN": 99.21, "RPBE": 99.3, "PBEsol": 99.41}, "shifts": [{"from": "the substrate's own line", "eV": {"r²SCAN": -0.36, "RPBE": -0.38, "PBEsol": -0.36}, "initial-state_part_in_r²SCAN_eV": -0.48, "final-state_part_in_r²SCAN_eV": 0.12}], "in_r²SCAN": {"bader_charge_without_and_with_the_hole_e": [0.92, 0.04], "correction_for_the_hole's_images_already_included_eV": 0.0}}], "agreement_of_the_functionals": {"shifts_whose_sign_they_agree_on": 2, "shifts_whose_sign_they_disagree_on": 0, "their_mean_span": "0.09 eV, or 5% of the shifts' mean size"}, "clean_face's_top_atoms'_binding_energies_in_r²SCAN_eV": ["Si bonded to 4 Ni and Si, 0.0 Å deep: 98.99", "Si bonded to 5 Ni, 0.0 Å deep: 99.49", "Si bonded to 6 Ni and Si, 1.7 Å deep: 99.35"], "structure": {"about": "In Å, with z along the outward normal. The atoms with lines are numbered, and the rest of the species and the slab's nearest atoms follow.", "cell_ang": [[10.179, 0.0, 0.0], [0.0, 11.095, 0.0], [0.0, 0.0, 20.0]], "atoms": ["C1 0.00 0.00 0.00", "Si2 -1.86 1.57 -1.55", "C -1.02 0.89 0.00", "H 0.49 -0.26 0.94", "H -1.32 1.34 0.95", "Si 0.46 -0.85 -1.61", "Ni -3.59 3.08 -1.73", "Ni -3.51 0.67 -3.05", "Ni -0.98 0.07 -3.23", "Ni -1.09 3.90 -1.82", "Si -0.13 2.28 -3.18", "Ni -1.14 -2.45 -1.73", "Si -2.66 4.15 -3.41", "Si -1.94 1.24 -4.94", "Ni 1.54 0.71 -3.15", "Si -2.58 -1.53 -3.19"]}, "run_times": ["the ground state of a slab in VASP, in PBEsol and then RPBE and then r²SCAN (84 atoms): 1,466 s on 16 vCPUs (AMD EPYC).", "a core hole of a slab in VASP, in PBEsol and then RPBE and then r²SCAN, 2 runs (84 atoms): 957 to 1,330 s each on 16 vCPUs (AMD EPYC, Intel Xeon)."]}